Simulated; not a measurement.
{"formula": "BaYAgTe2S", "space_group": "Cmcm", "property": "lattice thermal conductivity", "of": {"temperature_K": 300}, "method": {"name": "the phonons' Boltzmann equation with three-phonon, four-phonon and isotope scattering, and wave-like tunnelling between branches, on forces from r²SCAN+rVV10", "program": "The DFT code, phono3py 4.13 and FourPhonon 1.3, with our own scripts for the force constants", "known_error": "In our test of r²SCAN near 300 K on 44 crystals that are bonded in three dimensions, it lay typically 13% above single crystals' measured values and 50% above polycrystals', and one in ten was off by a factor of 2."}, "notes": ["The crystal is taken as perfectly ordered, and any mixing of its elements on one kind of site, as in a solid solution, would usually lower the conductivity, and greatly if their masses differ widely.", "The conductivity is a mean over directions, for the perfect lattice as it is at 0 K, whether or not that survives to this temperature.", "The force constants were fitted to the forces in 118 randomly displaced supercells, with Born charges found by perturbation theory with r²SCAN.", "The strongest bonds set the cubic forces' share, which says little of a loosely held atom.", "The carriers' medians are weighted by the heat that each mode carries, and that of the free path needn't be the product of the other two. These medians follow whichever modes still carry the heat, so more scattering can raise them.", "Branches are counted from the lowest at each wavevector.", "The phonons' mesh has 750 wavevectors, and a listed mode's share of the heat is that of all its equivalent wavevectors together. The modes nearest Γ also stand for the longer waves that the mesh misses, so their shares, and those of the lowest frequencies, depend on the mesh.", "Tunnelling between branches is in the conductivity, and is left out of the shares of the heat and of the medians.", "Wavevectors q are in the reciprocal axes of the conventional cell.", "The values leave out spin–orbit coupling.", "The remaining notes are on the crystal's structure and ground state.", "r²SCAN+rVV10 puts Cu's and Ag's filled d levels too high, so such a compound's gap is typically 0.6 to 1.1 eV too narrow, and can close.", "With spin–orbit coupling a gap in r²SCAN+rVV10 is usually too narrow, so it needn't be nearer the real one than the gap without."], "values": {"conductivity_W_per_m_K": 1.9, "conductivity_by_axis_W_per_m_K": {"a": 2.5, "b": 1.5, "c": 1.8}, "isotopically_pure_conductivity_W_per_m_K": 1.9, "conductivity_in_100_nm_grains_W_per_m_K": 1.4, "conductivity_by_axis_within_one_100_nm_grain_W_per_m_K": {"a": 1.8, "b": 0.96, "c": 1.4}, "frequency_below_which_heat_is_carried_in_100_nm_grains_cm-1": {"50%": 43, "90%": 106}, "percent_of_heat_by_the_lowest_three_branches_in_100_nm_grains": 59, "lattice_thermal_diffusivity_mm2_per_s": 1.4, "isochoric_heat_capacity_MJ_per_m3_K": 1.38, "heat_carriers": {"median_free_path_nm": 30, "median_speed_km_per_s": 1.9, "median_lifetime_ps": 15, "percent_of_heat_capacity_that_carries_half_the_heat": 1.0}, "frequency_below_which_heat_is_carried_cm-1": {"50%": 34, "90%": 94}, "percent_of_heat_by_frequency_cm-1": {"0 to 20": 22, "20 to 40": 37, "40 to 60": 21, "60 to 80": 6, "80 to 100": 6, "100 to 120": 3, "120 to 140": 1, "over 140": 5}, "percent_of_heat_by_branch": {"1": 27, "2": 17, "3": 26, "4": 4, "5": 4, "6": 1, "7 to 36": 21}, "modes_that_carry_the_most_heat": [{"branch": 3, "at": "q = (1/15, 0, 0)", "equivalent_wavevectors": 2, "frequency_cm-1": 19, "speed_km_per_s": 3.6, "lifetime_ps": 87, "percent_of_heat": 3.5}, {"branch": 1, "at": "q = (1/15, 1/5, 0)", "equivalent_wavevectors": 4, "frequency_cm-1": 13, "speed_km_per_s": 1.9, "lifetime_ps": 180, "percent_of_heat": 3.4}, {"branch": 3, "at": "q = (0, 1/5, 0)", "equivalent_wavevectors": 2, "frequency_cm-1": 15, "speed_km_per_s": 3.4, "lifetime_ps": 110, "percent_of_heat": 3.2}, {"branch": 3, "at": "q = (1/15, 1/5, 1/5)", "equivalent_wavevectors": 8, "frequency_cm-1": 34, "speed_km_per_s": 3.4, "lifetime_ps": 19, "percent_of_heat": 2.2}, {"branch": 3, "at": "q = (1/15, 0, 1/5)", "equivalent_wavevectors": 4, "frequency_cm-1": 30, "speed_km_per_s": 3.5, "lifetime_ps": 27, "percent_of_heat": 2.0}, {"branch": 3, "at": "q = (0, 0, 1/5)", "equivalent_wavevectors": 2, "frequency_cm-1": 25, "speed_km_per_s": 3.7, "lifetime_ps": 32, "percent_of_heat": 1.8}, {"branch": 3, "at": "q = (0, 1/5, 1/5)", "equivalent_wavevectors": 4, "frequency_cm-1": 29, "speed_km_per_s": 3.5, "lifetime_ps": 23, "percent_of_heat": 1.7}, {"branch": 1, "at": "q = (1/15, 1/5, 1/5)", "equivalent_wavevectors": 8, "frequency_cm-1": 18, "speed_km_per_s": 2.0, "lifetime_ps": 41, "percent_of_heat": 1.6}], "heat_capacity_weighted_anharmonic_linewidth_percent_of_frequency": 2.6, "cubic_forces_at_classical_thermal_displacements_percent_of_harmonic": 21, "four_phonon_percent_of_heat_carrying_phonons_scattering": 8, "tunnelling_percent_of_conductivity": 6}, "structure": {"cell": {"a": 4.404, "b": 14.74, "c": 10.723}, "sites": [["Ag", "4c", 0, 0.4791, 0.25], ["Ba", "4c", 0, 0.7298, 0.25], ["Y", "4a", 0, 0, 0], ["Te", "8f", 0, 0.3577, 0.0528], ["S", "4c", 0, 0.0692, 0.25]], "relaxed_in": "r²SCAN+rVV10", "starting_structure": "a calculated one from the Open Quantum Materials Database"}, "ground_state": {"method": "r²SCAN+rVV10", "program": "dft", "energy_above_hull_meV_per_atom": 37, "magnetic_order": "none"}, "notes_on_the_results": {"notes": ["The conductivity would be 10% higher without four-phonon scattering, and 1% lower in the relaxation-time approximation.", "Our own correction for the longest sound waves, which phono3py's mesh samples poorly, gives 11% of the conductivity.", "The grains' walls are taken to scatter every phonon. The conductivity in grains includes 0.12 W/(m K) of tunnelling, which was calculated again with the walls' scattering added to the modes' widths. The values by axis within one grain include tunnelling.", "Tunnelling isn't calculated again for the mean values without four-phonon scattering and with one isotope of each element, but is held at 0.12 W/(m K).", "By the fitted force constants, the lowest optical mode at Γ is 52 cm⁻¹, moving the atoms mostly along a, with 69% of its kinetic energy on Ag and 23% on Ba; and the lowest mode of the waves that double the cell, at q = (0, 0, 1/2), is 31 cm⁻¹, moving the atoms mostly along a, with 42% of its kinetic energy on Te, 22% on Ba, 18% on Ag and 13% on Y. Under 40 cm⁻¹ the fit can be off by tens of cm⁻¹, and can hide a weak instability. A mode can be low because its atoms are heavy, so these shares needn't show which atom is held most loosely.", "A separate calculation of its harmonic spectrum, by frozen waves, found no imaginary mode at its own wavevectors."]}, "run_times": {"this_property": ["Drawing of randomly displaced supercells: 1 s on 4 vCPUs (AMD EPYC).", "r²SCAN+rVV10 single point, 122 runs: from 9 s (48 atoms, 6 k-points) to 54 s (60 atoms, 18 k-points) on 16 vCPUs (AMD EPYC), summing to 35 min.", "r²SCAN DFPT permittivity and Born charges with their ground state (12 atoms, 40 k-points, further k-points of its own for the field's response): 63 s on 16 vCPUs (AMD EPYC).", "phono3py and FourPhonon, phonon Boltzmann transport with three-phonon scattering and randomly sampled four-phonon processes, after a fit of force constants to given forces (12 atoms, 750 three-phonon q-points): 4.2 min on 16 vCPUs (AMD EPYC).", "Together these used 11 vCPU-hours."]}}